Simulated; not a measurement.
{"formula": "Ta5WAs2", "space_group": "Immm", "property": "optical response and colour of a metal", "method": {"name": "r²SCAN", "program": "dft", "known_error": "In our tests on 21 metals, its reflectance near 633 nm missed the measured one by 4 percentage points in the median, but by 19 to 28 in copper, TiN and AuAl₂, and in an earlier test by 38 in VN."}, "notes": ["The spectrum is that of independent particles, without local fields or spin–orbit coupling. The free electrons' damping isn't calculated, but taken as 0.1 eV. The transitions between bands are smeared by 0.1 eV, and their lifetimes, which would smooth peaks and dips, are left out.", "A reflectance is a flat surface's at normal incidence, and the colour is that of its mirror reflection in daylight. They and ε are means over polarisations. The film is free-standing and has that mean ε, and the sunlight is AM1.5G. The sphere is far smaller than the wavelength, and a value for a range is a mean over photon energy.", "The lowest plasmon is taken as the first energy at which ε₁ rises through zero with an ε₂ under 2, or under 5 if that zero is sharp. The strongest peak of energy loss can lie far higher. Over 8 eV ε₁ often grazes zero, so the plasmon can be many eV wide, and another zero could have counted. Its energy hasn't been tested against measurement."], "structure": {"cell": {"a": 3.315, "b": 6.607, "c": 12.9}, "sites": [["Ta", "2a", 0, 0, 0], ["Ta", "8l", 0, 0.2369, 0.376], ["W", "2d", 0.5, 0, 0.5], ["As", "4i", 0, 0, 0.212]], "relaxed_in": "r²SCAN", "starting_structure": "a calculated one from the Alexandria database"}, "values": {"unscreened_plasma_energy_of_free_electrons_eV": 3.79, "least_unscreened_plasma_energy_over_polarisations_eV": 2.76, "polarisation_of_plasmon_and_onset": "along b", "lowest_plasmon_eV": 21.95, "interband_onset_eV": null, "reflectance_percent": {"450 nm": 49, "550 nm": 53, "633 nm": 56, "650 nm": 57}, "permittivity_at_633_nm": {"ε1": 2.1, "ε2": 26}, "interband_ε2": {"0.5 eV": 51, "0.75 eV": 37, "1 eV": 30, "1.25 eV": 28, "1.5 eV": 32, "2 eV": 25, "3 eV": 17, "5 eV": 14}, "colour_CIELAB": {"L*": 78, "a*": 1, "b*": 4, "C*": 4}, "sunlight_absorbed_by_an_opaque_piece_percent": 43, "daylight_through_a_10_nm_film_percent": 20, "width_of_hyperbolic_range_eV": 0.0, "absorption_of_a_small_sphere_in_water_um2_per_um3": {"400 to 700 nm": 12, "700 to 1350 nm": 4.2}, "mean_interband_ε2_from_800_to_2500_nm": 34}, "ground_state": {"method": "r²SCAN", "program": "dft", "energy_above_hull_meV_per_atom": 99, "magnetic_order": "none"}, "notes_on_the_results": {"notes": ["The free electrons' plasma energy is 3.79 eV (4.2 along a, 4.3 along b and 2.8 along c). The plasmon is given for light polarised along b, where the crystal conducts best. That polarisation's ε₁ first rises through zero at 0.85 eV, but with an ε₂ of 30 that is too damped to count as a plasmon. The lowest zero that is sharp, or has little loss, is the plasmon at 21.95 eV.", "For light polarised along b, the ε₂ of the transitions between bands is already over 1 at 0.3 eV, the lowest energy that is looked at, so no onset is given. A clear window, in which it stays under 1 just above the plasmon, is looked for only where the plasmon lies under 5 eV.", "At 633 nm, depending on the polarisation, it reflects 52% along a, 57% along b and 60% along c, a contrast of 7 points by the unrounded values.", "The absorption of a small sphere of it in water has no strong, clear peak between 0.5 and 5 eV, but rises to 37 μm² per μm³ by 5 eV. The sphere's plasmon needs ε₁ near −3.5 and a small ε₂.", "From 0.55 eV to 1.27 eV, ε₁ is negative for one polarisation and positive for another, and that is the widest of several such stretches. But to count as hyperbolic it has to be larger in size than ε₂ in both, and no such range is 0.05 eV wide. Within that stretch it comes nearest at 0.84 eV, where ε is −22 + 43i along a, −0.78 + 30i along b and 18 + 33i along c."]}, "run_times": {"this_property": ["r²SCAN single point with independent-particle optics (8 atoms, 480 k-points, 240-point k-mesh for the optics, 128 bands, k·p interpolation between the k-points): 88 s on 4 vCPUs (Intel Xeon)."]}}